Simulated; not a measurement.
{"formula": "Tl2PtCl6", "space_group": "Fm-3m", "property": "Bader charges", "method": {"name": "r²SCAN+rVV10, with Bader's analysis of the density", "program": "our DFT code", "known_error": "In our tests on over 100 crystals, our DFT code's and VASP's mean charges of an element differed by 0.01 e in the median, and by about 0.3 e at most, in perchlorates, where our DFT code's match a calculation with all the electrons."}, "notes": ["A Bader charge is not an oxidation state: in a salt it's usually smaller, and in an alloy it also counts how the atoms share the space.", "Our own script averages the atoms' charges, and gives any maximum of the density on a bond between two like atoms of a non-metal or metalloid to those atoms.", "The values leave out spin–orbit coupling.", "The remaining notes are on the crystal's structure and ground state.", "In our tests on compounds of Rh, Ir, Pd, Pt or Au with oxygen or a halogen, the gap in r²SCAN+rVV10 was typically 30 to 50% narrower than HSE06's, which may itself be too wide."], "structure": {"cell": {"a": 9.694}, "sites": [["Tl", "8c", 0.25, 0.25, 0.25], ["Pt", "4a", 0, 0, 0], ["Cl", "24e", 0.2399, 0, 0]], "relaxed_in": "r²SCAN+rVV10", "starting_structure": "a measured one from the Crystallography Open Database"}, "values": {"mean_charges_e": {"Tl": 0.79, "Pt": 1.07, "Cl": -0.44}, "mean_basin_volumes_Å3": {"Tl": 28.9, "Pt": 14.0, "Cl": 26.0}}, "ground_state": {"method": "r²SCAN+rVV10", "program": "our DFT code", "energy_above_hull_meV_per_atom": 0, "magnetic_order": "none"}, "run_times": {"this_property": ["Our DFT code, r²SCAN+rVV10 single point with Bader charges (9 atoms, 6×6×6 k-mesh): 13 s on 4 vCPUs (AMD EPYC)."]}}